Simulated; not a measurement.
{"formula": "Eu2Cu5Al5", "space_group": "Pmmm", "property": "orbital make-up of the electronic states", "method": {"name": "r²SCAN, with Löwdin's projections of the states", "program": "our DFT code", "known_error": "In our tests on 61 crystals, our DFT code and VASP agreed within 0.05 eV on a centre and 1 point on a share nine times in ten, but another choice of orbitals often changes a share by 10 to 60% of itself, and typically moves a centre by 0.1 eV, or by 0.3 for an early metal's d and 0.7 for a metal's p."}, "notes": ["Our DFT code projects the states on free atoms' orbitals, made orthogonal by Löwdin's method, and our own script averages over energy, so counts and shares are approximate.", "A shell's centre is the mean energy of the middle 80% of its filled states, over all its element's atoms, and its marks are the means around their 10% and 90% points. Its count includes its share of the bonds, so a formally empty shell has one too.", "Energies are from the Fermi level, and states are counted down to −12 eV, or −17 for Eu 5d and Al 3p. A shell may have gaps between its marks, so its centre is a mean and needn't be a level. Weight in a distant band can pull a mark far out, and the centre too.", "Densities of states are of both spins, and are converged to about 5%, except beside narrow peaks and in dips. Those at the Fermi level are averaged over about 0.1 eV, so beside a steep edge they take in its tail.", "The rest of the states lies in shells that aren't named, such as most elements' outer s, or in no orbital, as between the atoms. Most metals' empty p shells aren't projected on, so their neighbours' counts and shares take in part of that weight.", "The d shell of Eu is wide enough to take in part of the neighbours' states, so its weight in the filled states and at the Fermi level can be too high.", "These states are calculated without spin–orbit coupling, which would split Eu 4f.", "The remaining notes are on the crystal's structure and ground state.", "r²SCAN puts Eu's filled 4f levels too high, which narrows the gap of a compound of divalent Eu or closes it, and its volume can be 5% too small. It also binds trivalent Eu too weakly, by about 0.6 eV for each Eu atom beyond its usual error, in our test against measurement.", "r²SCAN can choose the wrong magnetic order in a metal."], "values": {"filled_shells": {"Eu 5d": {"electrons_per_atom": 2.1, "centre_eV": -2.58, "lower_mark_eV": -6.8, "upper_mark_eV": -0.4}, "Eu 4f": {"electrons_per_atom": 6.7, "centre_eV": -0.34, "lower_mark_eV": -0.5, "upper_mark_eV": -0.2}, "Cu 3d": {"electrons_per_atom": 9.7, "centre_eV": -3.35, "lower_mark_eV": -4.2, "upper_mark_eV": -2.4}, "Al 3p": {"electrons_per_atom": 2.4, "centre_eV": -3.1, "lower_mark_eV": -6.9, "upper_mark_eV": -0.5}}, "states_at_the_fermi_level_per_eV_per_atom": 0.58, "mean_states_per_eV_per_atom_in_ranges_from_the_fermi_level": {"−1.5 to 0 eV": 1.22, "−0.3 to 0 eV": 1.69, "0 to 0.3 eV": 0.41, "0 to 1.5 eV": 0.29}, "shares_at_the_fermi_level_percent": {"Eu 4f": 39, "Al 3p": 28, "Eu 5d": 15, "Cu 3d": 7, "the rest": 11}, "states_at_the_fermi_level_per_eV_per_atom_of_its_element": {"Eu 5d": 0.53, "Eu 4f": 1.38, "Cu 3d": 0.099, "Al 3p": 0.39}}, "structure": {"cell": {"a": 4.117, "b": 5.361, "c": 9.131}, "sites": [["Eu", "1a", 0, 0, 0], ["Eu", "1g", 0, 0.5, 0.5], ["Cu", "1d", 0.5, 0, 0.5], ["Cu", "2q", 0, 0, 0.3376], ["Cu", "2r", 0, 0.5, 0.1668], ["Al", "1f", 0.5, 0.5, 0], ["Al", "4v", 0.5, 0.249, 0.2602]], "relaxed_in": "r²SCAN", "starting_structure": "a guess, made by putting other elements into another crystal's structure, and relaxing or resizing it with learned potentials"}, "ground_state": {"method": "r²SCAN", "program": "our DFT code", "energy_above_hull_meV_per_atom": 0, "magnetic_order": "antiferromagnetic"}, "notes_on_the_results": {"notes": ["Within 1.5 eV of the Fermi level the density of states, per eV and atom and averaged over about 0.1 eV, is highest (3.73) at −0.35 eV. It stays above half of that from −0.53 to −0.18 eV. Within 1.5 eV of the Fermi level it is lowest (0.22) at +0.80 eV."]}, "run_times": {"this_property": ["Our DFT code, r²SCAN single point with density of states (24 atoms, 140 k-points, 768-point k-mesh for the density of states, spin-polarised): 2.9 min on 16 vCPUs (Intel Xeon)."]}}